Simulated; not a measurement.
{"formula": "CaCoN", "space_group": "P4_2/mmc", "property": "electronic permittivity and Born charges", "method": {"name": "HSE06 perturbation theory, with the ions held, on the structure from r²SCAN, in its magnetic order", "program": "dft", "known_error": "In our tests of HSE06 on 15 magnetic insulators, beside four in which it gave no value or didn't finish, the electronic permittivity was typically 6% from the measured one, and no crystal's mean error was much over 10%, except in two compounds of Eu, whose values were 20 and 51% too high."}, "notes": ["The structure's stability wasn't tested in HSE06.", "The remaining notes are on the crystal's structure and ground state.", "r²SCAN can choose the wrong magnetic order, or give one to a crystal that really has none."], "caution": "Some of these results are doubtful; see the notes after them.", "structure": {"cell": {"a": 3.553, "c": 7.074}, "sites": [["Ca", "2e", 0, 0, 0.25], ["Co", "2b", 0.5, 0.5, 0], ["N", "2c", 0, 0.5, 0]], "relaxed_in": "r²SCAN", "starting_structure": "a calculated one, made by putting other elements into a structure from the Materials Project or the Crystallography Open Database and relaxing it with the learned potential PET-OMat"}, "values": {"electronic_permittivity": null, "refractive_index": null, "principal_refractive_indices": null, "birefringence": null, "reflectance_below_the_gap": null, "electronic_polarisability_Å3_per_formula_unit": null, "electronic_permittivity_tensor": null, "born_charges_e": null}, "ground_state": {"method": "r²SCAN", "program": "dft", "energy_above_hull_meV_per_atom": 0, "magnetic_order": "antiferromagnetic"}, "notes_on_the_results": {"notes": ["The field's first k-mesh was too coarse, so HSE06's response is from a finer one.", "The numbers that follow are only as calculated, and are too unsure to count as results. The response to a field didn't converge with the k-points of our usual mesh, nor with those of a finer one. The DFT code puts the error of ε∞ at 1.2.", "Electronic permittivity ε∞, with the ions held: 8.99 in the plane of a and b and 10.18 along c, with a mean of 9.39. Well below the gap and above the vibrations, the mean gives a refractive index of 3.064, and the birefringence is 0.191, with the higher index for a field along c.", "Born charges in e, as means over directions: Ca +2.50 (principal values +2.26, +2.26 and +2.98), Co −0.22 (principal values −1.54, −1.42 and +2.31), N −2.28 (principal values −4.12, −1.44 and −1.28).", "Where the gap without exact exchange is narrow or closed, as it is here, HSE06's electronic permittivity can be far off.", "The remaining notes are on the crystal's structure and ground state.", "Calculated moments can open a gap as narrow as this crystal's in one that is really a metal, as r²SCAN's do in TaSe₂, though a real gap may also be wider."]}, "run_times": {"this_property": ["HSE06 single point (12 atoms, 75 k-points, spin-polarised): 21 s on 16 vCPUs (AMD EPYC).", "HSE06 DFPT permittivity and Born charges with their ground state, 2 runs (12 atoms, 18-point k-mesh for the exact exchange in that response, spin-polarised): 23 min (75 k-points, 800-point k-mesh for the field's response in a reduced basis) and 41 min (245 k-points, 1,960-point k-mesh for the field's response in a reduced basis) on 32 vCPUs (AMD EPYC).", "Together these used 34 vCPU-hours."]}}